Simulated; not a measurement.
{"formula": "Rb2BaPu3O12", "space_group": "P-1", "property": "orbital make-up of the electronic states", "method": {"name": "r²SCAN+U (U = 1 eV on Pu), with Löwdin's projections of the states", "program": "dft", "known_error": "We haven't tested it with a U on an f shell, and without a U another choice of orbitals often changes a share by 10 to 60% of itself, and typically moves a centre by 0.1 eV, or by 0.3 for an early metal's d and 0.7 for a metal's p."}, "notes": ["The DFT code projects the states on free atoms' orbitals, made orthogonal by Löwdin's method, and our own script averages over energy, so counts and shares are approximate.", "A shell's centre is the mean energy of the middle 80% of its filled states, over all its element's atoms, and its marks are the means around their 10% and 90% points. Its count includes its share of the bonds, so a formally empty shell has one too.", "What a shell has below the lowest energy that is counted, as in the 2s bands of N, O and F, is left out, so its count can be short.", "Energies are from the valence-band top, and states are counted down to −12 eV, or −17 for Rb 4p and Ba 5p. A shell may have gaps between its marks, so its centre is a mean and needn't be a level. Weight in a distant band can pull a mark far out, and the centre too.", "The U lowers the filled states of the shell that it acts on and raises the empty ones, so these figures depend on its size.", "In reality the 5f states of Pu are much changed by spin–orbit coupling and by correlation, which are left out, so their figures are only a rough guide.", "The shares of the highest filled and the lowest empty state are means over any states that are degenerate with them. Those within 0.3 eV can differ, since a flatter band nearby can outweigh that state.", "The rest of the states lies in shells that aren't named, such as most elements' outer s, or in no orbital, as between the atoms. Most metals' empty p shells aren't projected on, so their neighbours' counts and shares take in part of that weight.", "The empty d shell of Ba is projected on for the shares, and not for the counts.", "The d shells of Ba and Pu are wide enough to take in part of the neighbours' states, so their weight in the filled states can be too high.", "These states are calculated without spin–orbit coupling, which would split Ba 5p and Rb 4p.", "The remaining notes are on the crystal's structure and ground state.", "With spin–orbit coupling a gap in r²SCAN+U is usually too narrow, so it needn't be nearer the real one than the gap without.", "r²SCAN+U can choose the wrong magnetic order, or give one to a crystal that really has none.", "With a U, an order of the f orbitals can distort a crystal far more than it really does."], "caution": "The crystal's structure or ground state is in some doubt; see the notes after the results.", "values": {"filled_shells": {"Rb 4p": {"electrons_per_atom": 6.0, "centre_eV": -9.26, "lower_mark_eV": -9.5, "upper_mark_eV": -9.1}, "Ba 5p": {"electrons_per_atom": 5.9, "centre_eV": -10.91, "lower_mark_eV": -11.0, "upper_mark_eV": -9.9}, "Pu 6d": {"electrons_per_atom": 1.6, "centre_eV": -3.53, "lower_mark_eV": -4.6, "upper_mark_eV": -2.3}, "Pu 5f": {"electrons_per_atom": 4.8, "centre_eV": -2.06, "lower_mark_eV": -3.3, "upper_mark_eV": -0.6}, "O 2p": {"electrons_per_atom": 4.5, "centre_eV": -2.42, "lower_mark_eV": -3.9, "upper_mark_eV": -0.6}}, "shares_within_0.3_eV_of_the_valence_band_top_percent": {"O 2p": 51, "Pu 5f": 44, "Ba 5d": 1, "the rest": 4}, "shares_within_0.3_eV_of_the_conduction_band_bottom_percent": {"Pu 5f": 84, "O 2p": 12, "Pu 6d": 1, "Ba 5d": 1, "the rest": 3}, "shares_of_the_highest_filled_state_percent": {"O 2p": 52, "Pu 5f": 44, "the rest": 4}, "shares_of_the_lowest_empty_state_percent": {"Pu 5f": 86, "O 2p": 10, "Pu 6d": 1, "Ba 5d": 1, "the rest": 2}, "other_spins_edge_below_the_valence_band_top_eV": 0.26, "other_spins_edge_above_the_conduction_band_bottom_eV": 0.04, "top_and_bottom_have_opposite_spins": false}, "structure": {"cell": {"a": 7.332, "b": 7.339, "c": 7.454, "alpha": 65.4, "beta": 65.28, "gamma": 66.92}, "sites": [["Rb", "2i", 0.3999, 0.4035, 0.3771], ["Ba", "1a", 0, 0, 0], ["Pu", "1b", 0, 0, 0.5], ["Pu", "1c", 0, 0.5, 0], ["Pu", "1d", 0.5, 0, 0], ["O", "2i", 0.1135, 0.7332, 0.7405], ["O", "2i", 0.1253, 0.1392, 0.542], ["O", "2i", 0.1272, 0.5484, 0.1333], ["O", "2i", 0.2643, 0.2715, 0.8958], ["O", "2i", 0.2724, 0.8857, 0.2476], ["O", "2i", 0.4562, 0.8806, 0.8564]], "relaxed_in": "r²SCAN+U (U = 1 eV on Pu)", "starting_structure": "a calculated one from the Alexandria database"}, "ground_state": {"method": "r²SCAN+U", "program": "dft", "energy_above_hull_meV_per_atom": 39, "magnetic_order": "ferrimagnetic", "kind_of_order_is_decided_in_this_method": false}, "notes_on_the_results": {"notes": ["The highest energy at which Rb 4p holds most of the states is −9.00 eV, and the next band begins 4.50 eV above that. The highest energy at which Ba 5p holds most of the states is −10.80 eV, and the next band begins 1.25 eV above that.", "The remaining notes are on the crystal's structure and ground state.", "The crystal's relaxation began in space group R-3m with 18 atoms in the primitive cell, and didn't keep that symmetry.", "The ground state's moments on plutonium are the spins alone, without the orbital moments that spin–orbit coupling brings. The real moments on plutonium, and their order, may be quite different, or they may vanish.", "The magnetic order is undecided, since the lowest states are too close to rank with confidence.", "The electrons with a U may settle in several states, and this is the lowest that a search found in this cell."]}, "run_times": {"this_property": ["r²SCAN+U single point with density of states, 2 runs (18 atoms, 4×4×4 k-mesh, 9×9×9 k-mesh for the density of states, spin-polarised): 4.8 to 5.7 min each on 16 vCPUs.", "Of these, the runs added for the analysis of the shells (methods run: r²SCAN+U) used 91 vCPU-minutes.", "Of these, the runs added for the analysis of the band edges (methods run: r²SCAN+U) used 77 vCPU-minutes.", "A calculation may also rest on runs that weren't added for it."]}}